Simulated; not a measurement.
{"formula": "BaPdAl", "space_group": "P4/nmm", "property": "optical response and colour of a metal", "method": {"name": "r²SCAN+rVV10", "program": "dft", "known_error": "In our tests on 21 metals, its reflectance near 633 nm missed the measured one by 4 percentage points in the median, but by 19 to 28 in copper, TiN and AuAl₂, and in an earlier test by 38 in VN."}, "notes": ["The spectrum is that of independent particles, without local fields or spin–orbit coupling. The free electrons' damping isn't calculated, but taken as 0.1 eV. The transitions between bands are smeared by 0.1 eV, and their lifetimes, which would smooth peaks and dips, are left out.", "A reflectance is a flat surface's at normal incidence, and the colour is that of its mirror reflection in daylight. They and ε are means over polarisations. The film is free-standing and has that mean ε, and the sunlight is AM1.5G. The sphere is far smaller than the wavelength, and a value for a range is a mean over photon energy.", "Local fields would change ε most for light polarised perpendicular to its layers.", "The lowest plasmon is taken as the first energy at which ε₁ rises through zero with an ε₂ under 2, or under 5 if that zero is sharp. The strongest peak of energy loss can lie far higher."], "caution": "The crystal's structure or ground state is in some doubt; see the notes after the results.", "structure": {"origin_choice": 2, "cell": {"a": 4.273, "c": 8.974}, "sites": [["Ba", "2c", 0.25, 0.25, 0.3187], ["Pd", "2c", 0.25, 0.25, 0.8473], ["Al", "2a", 0.75, 0.25, 0]], "relaxed_in": "r²SCAN+rVV10", "starting_structure": "a calculated one from the Alexandria database"}, "values": {"unscreened_plasma_energy_of_free_electrons_eV": 4.32, "least_unscreened_plasma_energy_over_polarisations_eV": 1.81, "polarisation_of_plasmon_and_onset": "across c", "lowest_plasmon_eV": 7.11, "interband_onset_eV": null, "reflectance_percent": {"450 nm": 52, "550 nm": 63, "633 nm": 68, "650 nm": 68}, "permittivity_at_633_nm": {"ε1": -10, "ε2": 13}, "interband_ε2": {"0.5 eV": 55, "0.75 eV": 38, "1 eV": 22, "1.25 eV": 22, "1.5 eV": 20, "2 eV": 12, "3 eV": 5.1, "5 eV": 3.8}, "plasmonic_quality_−ε1/ε2_at_633_nm": 0.75, "colour_CIELAB": {"L*": 84, "a*": 0, "b*": 9, "C*": 9}, "sunlight_absorbed_by_an_opaque_piece_percent": 34, "daylight_through_a_10_nm_film_percent": 38, "width_of_hyperbolic_range_eV": 0.0, "absorption_of_a_small_sphere_in_water_um2_per_um3": {"400 to 700 nm": 33, "700 to 1350 nm": 4.6}, "mean_interband_ε2_from_800_to_2500_nm": 29}, "ground_state": {"method": "r²SCAN+rVV10", "program": "dft", "energy_above_hull_meV_per_atom": 34, "magnetic_order": "none"}, "notes_on_the_results": {"notes": ["The free electrons' plasma energy is 4.32 eV (5.1 across c and 1.8 along c). The plasmon is given for light polarised across c, where the crystal conducts best. With the transitions between bands, the lowest plasmon lies at 7.11 eV, where that polarisation's ε₁ rises through zero and ε₂, with the free electrons' part, is 1.8. By axis, the lowest plasmons are: 7.11 eV across c and 7.11 eV (a zero at 0.26 eV is too damped) along c.", "For light polarised across c, the ε₂ of the transitions between bands is already over 1 at 0.3 eV, the lowest energy that is looked at, so no onset is given. A clear window, in which it stays under 1 just above the plasmon, is looked for only where the plasmon lies under 5 eV.", "At 633 nm, depending on the polarisation, it reflects 70% across c and 64% along c, a contrast of 6 points.", "The absorption of a small sphere of it in water has no strong, clear peak between 0.5 and 5 eV, but rises to 93 μm² per μm³ by 5 eV. The sphere's plasmon needs ε₁ near −3.5 and a small ε₂.", "From 0.3 eV, the lowest energy that is looked at, to 1.67 eV, ε₁ is negative for one polarisation and positive for another. But to count as hyperbolic it has to be larger in size than ε₂ in both, and no such range is 0.05 eV wide. Within that stretch it comes nearest at 1.12 eV, where ε is −24 + 23i across c and 13 + 24i along c.", "The remaining notes are on the crystal's structure and ground state.", "Another structure of this formula, one built by analogy with a form of BaPdGa, in space group P2_13, lies 28 meV per atom below the crystal."]}, "run_times": {"this_property": ["r²SCAN+rVV10 single point with independent-particle optics (6 atoms, 384 k-points, 192-point k-mesh for the optics, 100 bands, k·p interpolation between the k-points): 45 s on 4 vCPUs (AMD EPYC)."]}}